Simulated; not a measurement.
{"formula": "SrCa3Ti4O12", "space_group": "Pm", "property": "Seebeck coefficient against doping and temperature", "of": {"carriers": "electrons"}, "method": {"name": "Boltzmann equation at a constant relaxation time, on r²SCAN's bands with spin–orbit coupling", "program": "The DFT code and BoltzTraP2 26.3.1", "known_error": "In our only tests with gaps over 1 eV in r²SCAN, on three oxides and TiCoSb, whose gaps reach 2.2 eV, it fell short of all 14 measured coefficients, typically by a third."}, "notes": ["BoltzTraP2 interpolated the bands from 303 k-points that symmetry leaves distinct, and misses further points near the edges by about 2 meV.", "Each mass is that of one parabolic band with as many electrons and the same conductivity or Seebeck coefficient.", "The values without an axis are for grains of all orientations side by side. In so low a symmetry the axes are the conductivity's principal ones, which are found anew at each doping and temperature.", "While one sign of carrier conducts, the coefficient depends on how the relaxation time changes with energy, and not on its length. The second set of values has scattering in proportion to the density of states, which in doped crystals missed measurements by more, nearly always falling short, and sometimes had the wrong sign.", "Doping only moves the Fermi level in the static crystal's bands, which is crude at 10²¹ per cm³. Phonon drag and polarons are left out, and whether the crystal can be so doped or so heated isn't calculated.", "The remaining notes are on the crystal's structure and ground state.", "The gap in r²SCAN is typically 20 to 30% too narrow, by our tests."], "caution": "Some of these results are doubtful; see the notes after them.", "structure": {"cell": {"a": 5.421, "b": 7.679, "c": 5.462, "beta": 89.87}, "sites": [["Sr", "1a", -0.0031, 0, -0.0026], ["Ca", "1a", 0.4854, 0, 0.5129], ["Ca", "1b", 0.497, 0.5, 0.4457], ["Ca", "1b", 0.9851, 0.5, 0.9358], ["Ti", "2c", 0.4865, 0.252, 0.9775], ["Ti", "2c", 0.9892, 0.2535, 0.4719], ["O", "1a", 0.5466, 0, 0.9554], ["O", "1a", 0.926, 0, 0.4778], ["O", "1b", 0.0665, 0.5, 0.4864], ["O", "1b", 0.4225, 0.5, 0.0045], ["O", "2c", 0.2179, 0.2267, 0.7586], ["O", "2c", 0.2865, 0.2126, 0.267], ["O", "2c", 0.7154, 0.291, 0.6954], ["O", "2c", 0.7848, 0.2871, 0.1919]], "relaxed_in": "r²SCAN", "starting_structure": "a calculated one from the Materials Project"}, "values": {"net_doping_per_cm3": [1e+18, 1e+19, 1e+20, 1e+21], "seebeck_coefficient_microvolt_per_K": {"300 K": [-608, -412, -229, -88], "600 K": [-719, -521, -326, -149], "900 K": [-773, -575, -378, -189]}, "seebeck_coefficient_with_scattering_by_density_of_states_microvolt_per_K": {"300 K": [-498, -305, -142, -52], "600 K": [-634, -437, -248, -104], "900 K": [-707, -509, -315, -146]}, "seebeck_coefficient_by_axis_microvolt_per_K": {"best conducting": {"300 K": [-602, -406, -223, -79], "600 K": [-707, -509, -314, -135], "900 K": [-759, -561, -364, -176]}, "second": {"300 K": [-603, -407, -227, -98], "600 K": [-726, -528, -334, -161], "900 K": [-786, -587, -390, -200]}, "third": {"300 K": [-629, -432, -244, -94], "600 K": [-734, -536, -339, -157], "900 K": [-782, -584, -387, -197]}}, "conductivity_over_relaxation_time_1e18_per_ohm_m_s": {"300 K": [0.03, 0.3, 3.0, 28], "600 K": [0.029, 0.29, 2.8, 27], "900 K": [0.027, 0.27, 2.7, 26]}, "conductivity_over_relaxation_time_by_axis_1e18_per_ohm_m_s": {"best conducting": {"300 K": [0.046, 0.46, 4.5, 39], "600 K": [0.04, 0.4, 3.9, 35], "900 K": [0.035, 0.35, 3.5, 32]}, "second": {"300 K": [0.025, 0.25, 2.4, 23], "600 K": [0.024, 0.23, 2.3, 24], "900 K": [0.023, 0.23, 2.3, 23]}, "third": {"300 K": [0.021, 0.21, 2.2, 22], "600 K": [0.022, 0.22, 2.2, 22], "900 K": [0.022, 0.22, 2.2, 22]}}, "fermi_level_above_the_conduction_band_bottom_eV": {"300 K": [-0.1, -0.04, 0.03, 0.14], "600 K": [-0.28, -0.16, -0.04, 0.12], "900 K": [-0.48, -0.3, -0.12, 0.09]}, "conductivity_mass_in_electron_masses": {"300 K": [0.93, 0.93, 0.93, 0.99], "600 K": [0.98, 0.99, 0.99, 1.0], "900 K": [1.0, 1.0, 1.1, 1.1]}, "seebeck_mass_in_electron_masses": {"300 K": [2.4, 2.5, 2.6, 3.1], "600 K": [2.9, 2.9, 2.9, 3.0], "900 K": [2.9, 2.9, 2.9, 2.9]}, "highest_power_factor_over_relaxation_time_1e10_W_per_m_K2_s": {"300 K": 23, "600 K": 60, "900 K": 92}, "doping_at_that_power_factor_per_cm3": {"300 K": 6e+20, "600 K": 1e+21, "900 K": 1e+21}, "seebeck_coefficient_at_that_power_factor_microvolt_per_K": {"300 K": -116, "600 K": -149, "900 K": -189}, "gap_of_these_bands_eV": 2.73}, "ground_state": {"method": "r²SCAN", "program": "dft", "energy_above_hull_meV_per_atom": 11, "magnetic_order": "none"}, "notes_on_the_results": {"notes": ["The bands have a gap of 2.73 eV, against a gap of 2.73 eV without spin–orbit coupling.", "Within 0.3 eV of their bottom, the conduction bands have minima at Γ (one valley), at Γ (one valley, 0.02 eV higher), at the zone-boundary point k = (0.5, 0, 0.5) (one valley, 0.14 eV higher), at Γ (one valley, 0.15 eV higher) and further off at other points. Here k is in the reciprocal axes of the conventional cell. Valleys with a barrier of under 15 meV between them count as one.", "The highest power factor is sought among the dopings of 10¹⁷ to 10²¹ per cm³ that give the coefficient the carriers' own sign, and leave the Fermi level within 0.5 eV of the gap. At 600 and 900 K it is still rising at one of those limits."]}, "run_times": {"this_property": ["r²SCAN+SOC single point with band energies, 3 runs (20 atoms, 36 k-points): from 40 s (bands at 64 k-points) to 3.9 min (bands at 209 k-points) on 16 vCPUs, summing to 5.7 min.", "BoltzTraP2, band interpolation and Boltzmann transport (20 atoms, 38 bands, 303 irreducible k-points): 11 s on 4 vCPUs (AMD EPYC).", "BoltzTraP2, band interpolation and search for valleys (20 atoms, 38 bands, 303 irreducible k-points): 4 s on 4 vCPUs (AMD EPYC).", "Together these used 93 vCPU-minutes."]}}